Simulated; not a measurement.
{"formula": "MgZnO2", "space_group": "Pmc2_1", "property": "a dopant's or impurity's charge states, levels and formation energy", "of": {"defect": "As on Zn's site"}, "series": ["Guests on Zn's site in MgZnO2 (Pmc2_1)", "As on Zn's site in different crystals"], "results": {"r²SCAN": {"method": {"name": "r²SCAN supercell at one k-point, searched from several starting structures in PBEsol, corrected for its size, and set against HSE06's band edges, with the energies of the states that are stable or nearly so from a larger supercell of 160 atoms", "program": "VASP 6.6.1 for the supercells and the alignment of the band edges, and our DFT code for the host's permittivities, gap in HSE06 and competing phases, with our own scripts for the search, the relaxations and the size correction", "known_error": "As it's run here, against 16 measured levels of s and p elements on a site (12 in Si or Ge), this method was 0.09 eV off on average, or 7% of the gap (34% at worst), where guessing mid-gap is 31% off. That passed our mark. It gave no value for 2 more. The tests of the method as it's run here weren't blind: the calculation, and our rules for which values count, were refined after results on those cases had been seen, though nothing was fitted to them. Formation energies were checked only for 8 interstitial 3d metals in Si, and were 0.43 eV (16%) from measured ones on average, and mostly too low.", "formation_energies": "They are VASP's, all lowered by 0.06 eV, which is our DFT code's difference from it on single points at a charge of +1, each with its own elements. That is because VASP's PAW files here are lighter. At a charge of +3 the shifted energy still lies about 0.14 eV above our DFT code's."}, "values": {"host_band_gap_in_HSE06_eV": 3.87, "stable_charges": [3, 1], "further_charges_may_be_stable": true, "transition_levels": [{"charges": "+3/+1", "above_valence_band_eV": 1.79, "below_conduction_band_eV": 2.07}], "formation_energy_with_fermi_level_at_valence_band_top_eV": {"+3": -4.26, "+2": -2.34, "+1": -0.67}, "formation_energy_with_fermi_level_in_mid_gap_eV": 1.26, "growth_for_these_energies": {"favours_the_defect": "most", "chemical_potentials_from_elements_at_0_K_eV": {"As": 0.0, "Zn": -0.97}, "in_equilibrium_with": ["the phases into which the crystal would decompose, in its place", "elemental As", "solid ZnO from the Materials Project", "solid Mg₂As₂O₅ (structure by analogy)", "solid MgO from the Materials Project"]}, "capture_of_a_carrier": {"charge_before": 3, "captures": "electron", "zero_phonon_line_eV": 1.95, "relaxation_energy_eV": 0.99, "mean_phonon_energy_meV": 42, "huang_rhys_factor": 23.5, "classical_barrier_to_nonradiative_capture_eV": 0.23, "emission_peak_if_radiative_eV": 0.95, "emission_width_at_300_K_eV": 0.59}}, "bader_charges": {"method": "Bader's partition of r²SCAN's density in our DFT code, on VASP's structures and spins, in units of e. They are usually much smaller than formal charges.", "by_the_cell's_charge": {"+3": {"guest": 2.8, "atom_that_it_replaces": 1.27, "nearest_neighbours": [{"element": "O", "count": 4, "mean_charge": -1.35, "in_the_perfect_crystal": -1.5}]}, "+1": {"guest": 1.72, "atom_that_it_replaces": 1.27, "nearest_neighbours": [{"element": "O", "count": 3, "mean_charge": -1.4, "in_the_perfect_crystal": -1.5}]}}}, "second_code": {"method": "Our DFT code repeated the stable states in r²SCAN as single points on VASP's structures and spins, with its own PAW files and its own energies of the elements. It then searched each for a lower electronic state, with the spin free and the atoms held. The structures, the band edges, any change in a larger supercell and any hydrogen-like estimate are taken from the first calculation, so those aren't checked.", "levels_above_valence_band": {"(+3/+1)": {"VASP_eV": 1.79, "dft_eV": 1.87, "difference_as_percent_of_the_gap": 1.9}}, "formation_energy_from_the_elements_in_mid_gap": {"VASP_eV": 2.3, "dft_eV": 2.23, "difference_as_percent": -2.7}, "search_by_charge": {"+3": "It found no state more than 0.05 eV lower.", "+1": "It found no state more than 0.05 eV lower."}}, "g0w0": {"method": "Our DFT code ran G₀W₀ from r²SCAN, without spin–orbit coupling, on the host's own cell, with a k-mesh of 4×3×3, and on the defect's closed shells, with the supercell's 64 sites and one k-point. A closed shell's quasiparticle gives the level with the atoms held, and our own code corrects that for the cell's size, taking its charge as a point. VASP's energy of the relaxation that follows is added where an electron leaves, and subtracted where one arrives. A level that takes several electrons at once is the mean of its steps. These levels weren't converged in the cell's size or checked against measurements, and a d or f level can depend strongly on the functional from which G₀W₀ starts.", "host's_gap_eV": 4.8, "levels": {"(+3/+1)": {"r²SCAN's_level_as_percent_of_HSE06's_gap": 46, "G₀W₀'s_level_above_its_valence_band_eV": 2.09, "as_percent_of_its_gap": 44, "steps": [{"from_charge": 3, "to_charge": 2, "G₀W₀'s_level_with_the_atoms_held_eV": 3.49, "r²SCAN's_relaxation_energy_eV": 0.99, "change_in_a_larger_supercell_eV": 0.03}, {"from_charge": 1, "to_charge": 2, "G₀W₀'s_level_with_the_atoms_held_eV": 0.42, "r²SCAN's_relaxation_energy_eV": 1.04, "change_in_a_larger_supercell_eV": 0.19}]}}}}, "HSE06": {"method": {"name": "HSE06 supercell at one k-point, with the atoms relaxed from where r²SCAN left them after a search in PBEsol, and corrected for its size, with r²SCAN's changes of energy in a larger supercell of 160 atoms", "program": "Our DFT code, after the semilocal runs in VASP 6.6.1, with our own scripts for the search, the relaxations and the size correction", "known_error": "As it's run here, against 18 measured levels of s and p elements on a site (13 in Si or Ge), this method was 0.08 eV off on average, or 9% of the gap (36% at worst), and mostly too high, where guessing mid-gap is 32% off. That passed our mark. The tests of the method as it's run here weren't blind: the calculation, and our rules for which values count, were refined after results on those cases had been seen, though nothing was fitted to them."}, "values": {"host_band_gap_eV": 3.87, "stable_charges": null, "transition_levels": [{"charges": "+3/+1", "above_valence_band_eV": 1.96, "below_conduction_band_eV": 1.91}, {"charges": "+1/0", "above_valence_band_eV": null, "below_conduction_band_eV": null}]}}, "DD-RSH-CAM": {"method": {"name": "DD-RSH-CAM supercell at one k-point, with the atoms relaxed from where r²SCAN left them after a search in PBEsol, and corrected for its size, with r²SCAN's changes of energy in a larger supercell of 160 atoms", "program": "Our DFT code, after the semilocal runs in VASP 6.6.1, with our own scripts for the search, the relaxations and the size correction", "known_error": "As it's run here, against 16 measured levels of s and p elements on a site (13 in Si or Ge), this method was 0.10 eV off on average, or 10% of the gap (42% at worst), and mostly too high, where guessing mid-gap is 31% off. That passed our mark. It gave no value for 2 more. The tests of the method as it's run here weren't blind: the calculation, and our rules for which values count, were refined after results on those cases had been seen, though nothing was fitted to them."}, "values": {"host_band_gap_eV": 5.73, "stable_charges": null, "transition_levels": [{"charges": "+3/+1", "above_valence_band_eV": 3.43, "below_conduction_band_eV": 2.3}, {"charges": "+1/0", "above_valence_band_eV": null, "below_conduction_band_eV": null}]}}}, "agreement": "This defect has no settled list of stable charges in HSE06 or DD-RSH-CAM, so the functionals aren't compared on those, or on whether it has donor or acceptor levels. The one level that can be compared is (+3/+1): r²SCAN, HSE06 and DD-RSH-CAM put it 46%, 51% and 60% of the way up their gaps, and differ by 14% of the gap. Levels that aren't settled in HSE06 and DD-RSH-CAM are left out of this comparison, and may differ more. These results aren't independent: the hybrids start from r²SCAN's structures and spins, or from each other's, and try no other charge, and r²SCAN takes HSE06's band edges.", "formation_energy_from_the_elements_in_mid_gap": {"about": "The guest comes from its element at 0 K, and any atom that it replaces returns to its own, so no compound limits their chemical potentials. The Fermi level is in the middle of HSE06's gap, and each method has its own lowest charge there. The elements have r²SCAN's structures and magnetic orders in each method, but for weak moments and moves worth under 0.05 eV, and any change that r²SCAN found in a larger supercell is added in each. Unless it's noted otherwise, the r²SCAN and rev-vdW-DF2 values are VASP's, shifted by our DFT code's difference from it on single points in r²SCAN. The HSE06 value comes from the same code and supercells as its levels, with no dispersion forces. The rev-vdW-DF2 value comes from single points in VASP on r²SCAN's structures and spins, at each charge within 0.5 eV of the lowest in r²SCAN. HSE06's and rev-vdW-DF2's formation energies haven't been checked against measurements.", "r²SCAN": {"program": "VASP, shifted towards our DFT code", "charge": 1, "energy_eV": 2.23}, "HSE06": {"no_value": "It isn't settled in this method."}, "rev-vdW-DF2": {"program": "VASP, shifted towards our DFT code", "charge": 1, "energy_eV": 1.93}, "agreement": {"on_the_sign": "they agree", "spread_eV": 0.3, "spread_as_percent_of_the_mean_size": 14}}, "explaining_quantities": {"about": "These are for the first supercell, and the charges that came out stable, except those whose energy is only an estimate. Each functional relaxes from the last one's structure, and stops once it's predicted to gain under 8 meV more (16 in r²SCAN, after its first step), so distances may be a few hundredths of an Å off its own minimum, or still the last one's. One k-point can split bonds that should be equal, by as much as 6% for a soft centre in a narrow gap, and so a splitting of that size doesn't show a real distortion. A guest's move off its site may be false too. Orbitals are Kohn–Sham ones at the supercell's one k-point, which misses the band edges, and count from that functional's own valence-band top with no correction for the cell's charge, so they aren't transition levels. The nearest atoms needn't all be bonded.", "host_band_edges_on_r²SCAN's_structure_with_the_mean_potentials_aligned": {"r²SCAN": {"valence_band_top_eV": 0.0, "conduction_band_bottom_eV": 2.66}, "HSE06": {"valence_band_top_eV": -0.92, "conduction_band_bottom_eV": 2.95}}, "host_static_permittivity_in_r²SCAN_principal_values": [6.5, 6.9, 7.7], "r²SCAN": {"moments_and_shares": "within VASP's atomic spheres", "nearest_atoms_of_the_replaced_atom_Å": {"O": [1.97, 1.98, 1.98, 1.99]}, "by_charge": {"+3": {"nearest_atoms_Å": {"O": [1.72, 1.72, 1.72, 1.73]}, "guest_off_its_site_Å": 0.02, "largest_move_of_a_host_atom_Å": 0.28, "the_cell's_moment_μB": 0, "highest_filled_orbital": {"eV": -0.17, "percent_on_the_guest": 0}, "lowest_empty_orbital": {"eV": 2.77, "percent_on_the_guest": 15}}, "+1": {"nearest_atoms_Å": {"O": [1.83, 1.83, 1.83, 2.78]}, "guest_off_its_site_Å": 0.04, "largest_move_of_a_host_atom_Å": 0.82, "the_cell's_moment_μB": 0, "highest_filled_orbital": {"eV": 0.74, "percent_on_the_guest": 9}, "lowest_empty_orbital": {"eV": 3.43, "percent_on_the_guest": 4}}}}, "HSE06": {"moments_and_shares": "Hirshfeld's and Voronoi's, in our DFT code", "nearest_atoms_of_the_replaced_atom_Å": {"O": [1.97, 1.98, 1.98, 1.99]}, "by_charge": {"+3": {"is_settled": false, "nearest_atoms_Å": {"O": [1.7, 1.7, 1.7, 1.71]}, "guest_off_its_site_Å": 0.03, "largest_move_of_a_host_atom_Å": 0.3, "the_cell's_moment_μB": 0, "highest_filled_orbital": {"eV": -0.2, "percent_on_the_guest": 0}, "lowest_empty_orbital": {"eV": 4.16, "percent_on_the_guest": 8}}, "+1": {"is_settled": false, "nearest_atoms_Å": {"O": [1.81, 1.82, 1.82, 2.77]}, "guest_off_its_site_Å": 0.04, "largest_move_of_a_host_atom_Å": 0.81, "the_cell's_moment_μB": 0, "highest_filled_orbital": {"eV": 0.99, "percent_on_the_guest": 15}, "lowest_empty_orbital": {"eV": 4.66, "percent_on_the_guest": 3}}}}, "DD-RSH-CAM": {"moments_and_shares": "Hirshfeld's and Voronoi's, in our DFT code", "nearest_atoms_of_the_replaced_atom_Å": {"O": [1.98, 1.98, 1.98, 1.99]}, "by_charge": {"+3": {"is_settled": false, "nearest_atoms_Å": {"O": [1.69, 1.69, 1.69, 1.69]}, "guest_off_its_site_Å": 0.03, "largest_move_of_a_host_atom_Å": 0.32, "the_cell's_moment_μB": 0, "highest_filled_orbital": {"eV": -0.27, "percent_on_the_guest": 0}, "lowest_empty_orbital": {"eV": 6.11, "percent_on_the_guest": 5}}, "+1": {"is_settled": false, "nearest_atoms_Å": {"O": [1.79, 1.79, 1.79, 2.86]}, "guest_off_its_site_Å": 0.04, "largest_move_of_a_host_atom_Å": 0.85, "the_cell's_moment_μB": 0, "highest_filled_orbital": {"eV": 1.29, "percent_on_the_guest": 24}, "lowest_empty_orbital": {"eV": 6.54, "percent_on_the_guest": 3}}}}}, "structure": {"host": {"relaxed_in": "r²SCAN", "relaxed_by": "our DFT code", "cell": {"a": 3.265, "b": 5.614, "c": 5.153}, "sites": [["Mg", "2a", 0, 0.1706, 0], ["Zn", "2b", 0.5, 0.333, 0.5002], ["O", "2a", 0, 0.1638, 0.6163], ["O", "2b", 0.5, 0.3324, 0.1146]], "starting_structure": "an ordered model of a disordered alloy, made by putting other elements into a structure from the Materials Project or the Crystallography Open Database and relaxing it with the learned potential PET-OMat"}, "defect_in_r²SCAN": {"supercell_vectors_Å": [[-6.529, 5.614, 5.153], [-6.529, 5.614, -5.153], [-6.529, -5.614, 5.153]], "the_16_nearest_atoms_from_the_guest_by_charge_Å": {"+3": [["O", -1.4, -0.82, 0.56], ["O", 1.4, -0.82, 0.56], ["O", 0.0, 1.65, 0.49], ["O", 0.0, -0.03, -1.73], ["O", 0.0, 0.02, 3.14], ["Mg", -1.7, -0.93, -2.6], ["Mg", 1.7, -0.93, -2.61], ["Mg", 1.64, -0.88, 2.68], ["Mg", -1.64, -0.88, 2.68], ["Mg", 1.7, 2.84, 0.0], ["Mg", -1.7, 2.84, 0.0], ["Mg", -1.62, -2.89, -0.01], ["Mg", 1.62, -2.89, -0.01], ["Zn", 0.0, 2.07, -2.65], ["Zn", 0.0, 1.92, 2.79], ["Zn", 3.47, 0.12, -0.05]], "+1": [["O", 0.0, 1.68, 0.71], ["O", -1.44, -0.82, 0.78], ["O", 1.44, -0.83, 0.78], ["O", 0.0, 0.02, -2.78], ["Mg", -1.62, -2.79, 0.05], ["Mg", 1.62, -2.79, 0.04], ["Mg", 1.64, 2.81, 0.05], ["Mg", -1.64, 2.82, 0.05], ["Zn", 3.28, 0.04, 0.02], ["Zn", -3.28, 0.04, 0.02], ["Zn", -0.01, 1.94, -2.69], ["Mg", 1.67, -0.92, -2.74], ["Mg", -1.67, -0.92, -2.74], ["O", 0.0, 0.03, 3.34], ["Mg", -1.62, -0.88, 2.84], ["Mg", 1.62, -0.88, 2.84]]}}}, "notes": {"on all the methods": ["Charges from +3 to +1 were calculated, in a supercell of 64 atoms whose images lie 10.0 Å apart. There, at one mean-value k-point, away from Γ, VASP relaxed 45 defect structures with PBEsol, and then, with r²SCAN, the best at each charge that the defect held. A relaxation stops, often at its first step in the second functional, once it is predicted to gain under 4 meV more in the first or 8 meV in the second (16 after its first step), and that gain is counted. One that runs out of steps may have up to 50 meV left. The size correction (after Kumagai and Oba) uses a static permittivity of 6.5 to 7.7 by axis. Of the structures in PBEsol, 28 began from random distortions, at charges of +3, +2 and +1. Where PBEsol left other forms near the best there, the lowest few were relaxed in r²SCAN too. Last, two in PBEsol began from the best structure of a nearby charge. That stage, with its finds carried to nearby charges, lowered the first supercell's own state by 0.23 eV at +1.", "Only the nearest neighbours are listed, so longer bonds may be left out.", "Every value leaves out spin–orbit coupling, which in r²SCAN hardly changes the host's gap.", "The host was relaxed with its symmetry kept. On a coarser k-mesh that both codes took, VASP's gap with the supercell's PAW files differs from our DFT code's in HSE06 by −0.040 eV (−1.0%), and in DD-RSH-CAM by −0.059 eV (−1.0%). The conduction-band bottom is set by our DFT code's gap, so depths below it from VASP's cells would change by as much against VASP's own.", "DD-RSH-CAM's share of exact exchange comes from the electronic permittivity in r²SCAN, and wasn't made self-consistent. Fitted to the screening in the random-phase approximation on r²SCAN's bands, its inverse range is 1.39 Å⁻¹.", "The search can still miss a lower structure. In 91 settled defects of a random sample, twelve further random starting structures at each charge that they held lowered the least energy at some Fermi level by over 0.1 eV in 11, in r²SCAN's first supercell. The median of those falls was 0.4 eV (17% of the gap), and the largest 1.9 eV. Counting unstable charges too, 27 of 424 states fell by over 0.1 eV. This record's values include no such further random structures.", "At a charge of +1, the stage with random starts replaced the search's earlier state, for a gain of under 0.5 eV. That earlier state didn't go on to any larger supercell or hybrid, where it could be the lower. ", "To scale any error here, 0.1 eV is 2.6% of this crystal's gap in HSE06. The tests and other runs of ours that the methods' notes cite mostly used earlier builds of the programs."], "on r²SCAN": ["Aligned by the mean electrostatic potential, HSE06's valence-band top lies 0.92 eV below r²SCAN's, and its conduction-band bottom 0.29 eV above r²SCAN's, whose gap is 2.66 eV with the supercell's settings. Unless it is said below, a deep level stays put while those edges move, so its depth changes by that edge's shift.", "With r²SCAN, VASP also relaxed the states that are stable or nearly so in a larger supercell, of 160 atoms whose images lie 13.1 Å apart, and corrected them likewise. That changed their energies by −0.09 eV at +3, −0.07 eV at +2 and +0.12 eV at +1. The results include those changes, while the structures and the relaxation that follows a capture are the first cell's. Any other charge takes the change of the nearest one that was repeated. Counting from the valence-band top, the first cell alone gave (+3/+1) at 1.69 eV; (+1/0) shallow, about 0.084 eV from the conduction-band bottom by a hydrogen-like model. Not all of that is settled. A still larger cell might move (+3/+1) and the formation energy by up to as much again, either way.", "The level (+3/+1) takes more than one electron at once (negative U), and there the charge +2 lies 0.12 eV higher.", "At a charge of +3, it has 4 O at 1.72 Å, where Zn had 4 O at 1.98 Å. At a charge of +1, it has 3 O at 1.83 Å, where Zn had 4 O at 1.98 Å (of which 1 O is now 2.78 Å away), and one O atom has moved 0.8 Å away from the defect's site.", "These energies put the crystal 51 meV per atom above its competing phases of other formulas, so it is taken as level with them, which narrows the chemical potentials' range or fixes them.", "At a charge of +3 the defect can capture an electron from the conduction-band bottom, which frees 1.95 eV. The atoms then move, by 2.3 amu^½ Å in mass-weighted distance, and give 0.99 eV to phonons, so the emission peaks at 0.95 eV. Of that relaxation, 0.31 eV is the correction for the cell's size, mostly for the ions' polarisation beyond it. The motion and its forces are only those within the cell. By the forces that set off that motion, the phonons' mean energy is 42 meV, and so the Huang–Rhys factor is 24. That makes the band 0.48 eV wide at half its height in the cold, and 0.59 eV at 300 K. The two states' parabolas cross 0.23 eV up, which is the classical barrier to capture without light. Any error in HSE06's gap passes into these energies. This capture is at the level (+3/+2), 1.92 eV above the valence-band top and 1.95 eV below the conduction-band bottom. That isn't among the levels above, since the state at a charge of +2 misses being stable by 0.12 eV where it comes nearest. In that state, with one unpaired electron and 80% of the atoms' spin on one As and three O, it has 4 O at 1.82 to 1.88 Å, where Zn had 4 O at 1.98 Å. Stiff modes rule the phonons' mean energy, so the Huang–Rhys factor is a lower bound. In our tests of an earlier version of this method in GaN, emission peaks were 0.15 to 0.9 eV too low, or 4 to 26% of its gap.", "No run was made at a negative charge, since the search stops where PBEsol shows no level of the defect's own for more electrons, so such a state isn't ruled out. No search was made for a distortion that traps its electron on the host's atoms, and one so light is taken to stay free.", "No charge more negative than +1 was calculated. The defect may rearrange again to take more carriers, so which of those are stable isn't known.", "These numbers aren't settled, and are only for information. With the Fermi level at the valence-band top, the formation energy came out at 3.11 eV at a charge of 0. Counted from the valence-band top, the runs put the level (+1/0) at 3.78 eV.", "O₂ is taken as no richer than at 1000 K and 1 bar, and all else is at 0 K. With the Fermi level less than 1.42 eV above the valence-band top its energy is below zero, so it would form until it had pushed the Fermi level back. No growth is in equilibrium with so unstable a crystal. ", "The size correction reaches 3.1 eV in the first supercell, so the energy at a charge of +3 and +2 is less sure. HSE06 often makes so wide a gap too narrow, by a few tenths of an eV or, in the widest, by over 2 eV, so levels may lie further from one edge or both than is given, and one just inside the true gap may be missed. The edges' error also passes into the formation energies of charged states, and of those with a shallow or localised carrier.", "The chemical potentials rest on energies at 0 K in r²SCAN, by our DFT code, of the elements, the host and any competing phases, each relaxed within its symmetry and searched for lower magnetic states in small cells. Those phases were picked from lists of known and predicted crystals by earlier calculations and learned potentials' estimates, so one may have been missed. Unmeasured cells that seem to be only the host with a little of the guest weren't counted.", "The potentials depend on a compound of which our lists have no measured structure. If it isn't really so stable, the defect would usually cost less."], "on HSE06": ["Our DFT code then relaxed the perfect cell and three of the defect's structures in HSE06, on the same lattice. The perfect cell's atoms moved by up to 0.01 Å, which gained 0.01 eV, and the defect's structures were given the same moves beforehand. The valence-band top and the gap of 3.87 eV are HSE06's by our DFT code for the crystal's own cell, whose atoms were relaxed likewise, but on a k-mesh and with its symmetry kept. That hardly changed the gap.", "The study in r²SCAN has these doubts. No charge more negative than +1 was calculated. The defect may rearrange again to take more carriers, so which of those are stable isn't known. The hybrid started only from its structures, so a level beside a charge of 0 isn't settled here either.", "At each structure's end our DFT code searched for a lower electronic state, with the net spin free. The atoms were held in that search, so it can miss a state that is lower only once they have moved. For the states that count it found none more than 0.03 eV lower.", "With r²SCAN, VASP also relaxed the states that are stable or nearly so in a larger supercell, of 160 atoms whose images lie 13.1 Å apart, and corrected them likewise. That changed their energies by −0.09 eV at +3, −0.07 eV at +2 and +0.12 eV at +1. HSE06 wasn't run in that cell, and its energies at those charges are given the same changes. A still larger cell might move a level by up to as much again, either way. Any other charge takes the change of the nearest one that was repeated.", "As the Fermi level rises through the gap, the defect's charge seems to go from +3 to +1, then 0. (+3/+1) lies 1.96 eV above the valence-band top and 1.91 eV below the conduction-band bottom. It takes more than one electron at once (negative U), and there the charge +2 lies 0.26 eV higher. (+1/0) is shallow: no supercell had that charge, and a hydrogen-like model with a calculated band mass of 0.3 free-electron masses binds it by roughly 0.084 eV. No negative state was found to be stable in the gap.", "Counting from the valence-band top, the study from r²SCAN's energies, in the same gap, has (+3/+1) at 1.79 eV; (+1/0) shallow, about 0.084 eV from the conduction-band bottom by a hydrogen-like model. Not all of that study's levels are settled.", "At a charge of +3, it has 4 O at 1.70 Å, where Zn had 4 O at 1.98 Å. At a charge of +1, it has 3 O at 1.81 Å, where Zn had 4 O at 1.98 Å (of which 1 O is now 2.77 Å away), and one O atom has moved 0.8 Å away from the defect's site.", "The defect's own relaxation in HSE06 gained 0.02 eV at +3, 0.03 eV at +2 and 0.01 eV at +1.", "The following capture's numbers are only for information, and aren't settled, since one of its two states isn't counted as stable. At a charge of +2 the defect can capture an electron from the conduction-band bottom, which frees 2.18 eV. The atoms then move, by 6.6 amu^½ Å in mass-weighted distance, and give 1.57 eV to phonons, so the emission peaks at 0.60 eV. Of that relaxation, 0.26 eV is the correction for the cell's size, mostly for the ions' polarisation beyond it. The motion and its forces are only those within the cell. By the forces that set off that motion, the phonons' mean energy is 46 meV, and so the Huang–Rhys factor is 34. That makes the band 0.63 eV wide at half its height in the cold, and 0.75 eV at 300 K. The two states' parabolas cross 0.06 eV up, which is the classical barrier to capture without light. Any error in HSE06's gap passes into these energies. This capture is at the level (+2/+1), 1.69 eV above the valence-band top and 2.18 eV below the conduction-band bottom. That isn't among the levels above, since the state at a charge of +2 misses being stable by 0.26 eV where it comes nearest. In that state, with one unpaired electron and 77% of the atoms' spin on one As and three O, it has 4 O at 1.79 to 1.87 Å, where Zn had 4 O at 1.98 Å.", "No run was made at a charge of 0, so a deeper state there isn't ruled out. No run was made at a negative charge, since the search stops where PBEsol shows no level of the defect's own for more electrons, so such a state isn't ruled out. No search was made for a distortion that traps its electron on the host's atoms, and one so light is taken to stay free.", "HSE06 often makes so wide a gap too narrow, by a few tenths of an eV or, in the widest, by over 2 eV, so levels may lie further from one edge or both than is given, and one just inside the true gap may be missed."], "on DD-RSH-CAM": ["Our DFT code then relaxed the perfect cell and three of the defect's structures in DD-RSH-CAM, on the same lattice. The perfect cell's atoms moved by up to 0.01 Å, which gained 0.01 eV, and the defect's structures were given the same moves beforehand. The valence-band top and the gap of 5.73 eV are DD-RSH-CAM's by our DFT code for the crystal's own cell, whose atoms were relaxed likewise, but on a k-mesh and with its symmetry kept. That widened the gap by 0.01 eV. DD-RSH-CAM's share of exact exchange falls from 100% at short range to 30% at long range, which is the inverse of the crystal's electronic permittivity, and is half way between at 0.3 Å.", "The study in r²SCAN has these doubts. No charge more negative than +1 was calculated. The defect may rearrange again to take more carriers, so which of those are stable isn't known. The hybrid started only from its structures, so a level beside a charge of 0 isn't settled here either.", "At each structure's end our DFT code searched for a lower electronic state, with the net spin free. The atoms were held in that search, so it can miss a state that is lower only once they have moved. For the states that count it found none more than 0.03 eV lower.", "With r²SCAN, VASP also relaxed the states that are stable or nearly so in a larger supercell, of 160 atoms whose images lie 13.1 Å apart, and corrected them likewise. That changed their energies by −0.09 eV at +3, −0.07 eV at +2 and +0.12 eV at +1. DD-RSH-CAM wasn't run in that cell, and its energies at those charges are given the same changes. A still larger cell might move a level by up to as much again, either way. Any other charge takes the change of the nearest one that was repeated.", "As the Fermi level rises through the gap, the defect's charge seems to go from +3 to +1, then 0. (+3/+1) lies 3.43 eV above the valence-band top and 2.30 eV below the conduction-band bottom. It takes more than one electron at once (negative U), and there the charge +2 lies 0.44 eV higher. (+1/0) is shallow: no supercell had that charge, and a hydrogen-like model with a calculated band mass of 0.3 free-electron masses binds it by roughly 0.084 eV. No negative state was found to be stable in the gap.", "Counting from the valence-band top, the study from r²SCAN's energies, in HSE06's gap of 3.9 eV, has (+3/+1) at 1.79 eV; (+1/0) shallow, about 0.084 eV from the conduction-band bottom by a hydrogen-like model. That puts (+3/+1) 2.07 eV below HSE06's conduction-band bottom. Not all of that study's levels are settled.", "At a charge of +3, it has 4 O at 1.69 Å, where Zn had 4 O at 1.98 Å. At a charge of +1, it has 3 O at 1.79 Å, where Zn had 4 O at 1.98 Å (of which 1 O is now 2.86 Å away), and one O atom has moved 0.8 Å away from the defect's site.", "The defect's own relaxation in DD-RSH-CAM gained 0.13 eV at +3, 0.12 eV at +2 and 0.07 eV at +1.", "The following capture's numbers are only for information, and aren't settled, since one of its two states isn't counted as stable. At a charge of +1 the defect can capture a hole from the valence-band top, which frees 2.99 eV. The atoms then move, by 7.2 amu^½ Å in mass-weighted distance, and give 1.56 eV to phonons, so the emission peaks at 1.43 eV. Of that relaxation, 0.32 eV is the correction for the cell's size, mostly for the ions' polarisation beyond it. The motion and its forces are only those within the cell. By the forces that set off that motion, the phonons' mean energy is 45 meV, and so the Huang–Rhys factor is 34. That makes the band 0.63 eV wide at half its height in the cold, and 0.75 eV at 300 K. The two states' parabolas cross 0.33 eV up, which is the classical barrier to capture without light. Any error in DD-RSH-CAM's gap passes into these energies. This capture is at the level (+2/+1), 2.99 eV above the valence-band top and 2.74 eV below the conduction-band bottom. That isn't among the levels above, since the state at a charge of +2 misses being stable by 0.44 eV where it comes nearest. In that state, with one unpaired electron and 82% of the atoms' spin on one As and three O, it has 4 O at 1.75 to 1.85 Å, where Zn had 4 O at 1.98 Å.", "No run was made at a charge of 0, so a deeper state there isn't ruled out. No run was made at a negative charge, since the search stops where PBEsol shows no level of the defect's own for more electrons, so such a state isn't ruled out. No search was made for a distortion that traps its electron on the host's atoms, and one so light is taken to stay free.", "In our tests on oxides of Zn, Cd or main-group metals, DD-RSH-CAM's gap was usually wider than the measured one, in nine of them by 0.7 eV on average. So this gap may be too wide, and levels may lie nearer one edge or both than is given."]}, "run_times": ["HSE06 single point, with a search for lower states, in our DFT code (64 atoms): 159 s on 8 vCPUs (AMD EPYC).", "HSE06 relaxation, with a search for lower states, in our DFT code, 3 runs (64 atoms): 133 to 540 s each on 8 vCPUs (AMD EPYC).", "HSE06 band edges of the host in our DFT code (8 atoms): 12 s on 16 vCPUs (AMD EPYC).", "HSE06 relaxation of the host's own cell in our DFT code (8 atoms): 16 s on 8 vCPUs (AMD EPYC).", "HSE06 band edges of the host in our DFT code (8 atoms): 24 s on 8 vCPUs (AMD EPYC).", "HSE06 relaxation, with a search for lower states, in our DFT code (64 atoms): 15 s on one H100.", "DD-RSH-CAM single point, with a search for lower states, in our DFT code (64 atoms): 240 s on 8 vCPUs (AMD EPYC).", "DD-RSH-CAM relaxation, with a search for lower states, in our DFT code, 3 runs (64 atoms): 191 to 767 s each on 8 vCPUs (AMD EPYC).", "DD-RSH-CAM band edges of the host in our DFT code (8 atoms): 14 s on 16 vCPUs (AMD EPYC).", "DD-RSH-CAM relaxation of the host's own cell in our DFT code (8 atoms): 81 s on 8 vCPUs (Intel Xeon).", "DD-RSH-CAM band edges of the host in our DFT code (8 atoms): 54 s on 8 vCPUs (Intel Xeon).", "DD-RSH-CAM relaxation, with a search for lower states, in our DFT code (64 atoms): 27 s on one H100.", "HSE06 single point, with a search for lower states, in our DFT code (64 atoms): 10 s on one H200.", "DD-RSH-CAM single point, with a search for lower states, in our DFT code (64 atoms): 34 s on one H100.", "HSE06 single point of a reference in our DFT code, 2 runs (2 atoms): 28 to 57 s each on 8 vCPUs (AMD EPYC).", "r²SCAN single point, with a search for lower states, in our DFT code, 3 runs (64 atoms): 27 to 45 s each on 8 vCPUs (AMD EPYC).", "r²SCAN single point of a reference in our DFT code, 2 runs (2 atoms): 6 s each on 8 vCPUs (AMD EPYC).", "G₀W₀ of the host in our DFT code (8 atoms): 10 s on 16 vCPUs (AMD EPYC).", "G₀W₀ of a doped supercell in our DFT code, 2 runs (64 atoms): 48 to 78 s each on 16 vCPUs (AMD EPYC)."]}